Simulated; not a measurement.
{"formula": "HoN", "space_group": "Fm-3m", "property": "an insulator's quasiparticle gap, as photoemission measures it", "method": {"name": "G₀W₀, starting from the crystal as relaxed in r²SCAN", "program": "dft", "settings": {"start": "PBE"}, "in_general": "One step of many-body perturbation theory corrects a starting functional's band edges for screened exchange and correlation. Excitons, phonons and spin–orbit coupling, which usually lower absorption edges, are left out. Started from r²SCAN it averaged 0.1 eV above 24 simple solids' measured gaps, and started from HSE06 0.3, scattering by 0.2. From r²SCAN, shallow filled d levels left gaps too narrow, by 1.4 eV in CuCl and 0.5 in ZnO, probably partly because our basis is incomplete. The DFT code calculates the quasiparticle levels. Our own scripts extrapolate them in plane waves and k-points, interpolate the corrections onto the crystal's denser bands, and for heavy atoms may estimate spin–orbit coupling from its effect in r²SCAN.", "caveats": ["Our PAW files hold the 4f electrons of Ho in the core, as those of a trivalent ion, so its 4f moments and levels are left out unless a method treats that shell by name."]}, "structure": {"cell": {"a": 4.85}, "sites": [["Ho", "4a", 0, 0, 0], ["N", "4b", 0.5, 0.5, 0.5]], "relaxed_in": "r²SCAN", "starting_structure": "a measured one from the Crystallography Open Database"}, "values": {"band_gap_by_G₀W₀_from_PBE_in_eV": null, "least_direct_gap_by_G₀W₀_from_PBE_in_eV": null, "excess_of_the_least_direct_gap_over_the_band_gap_by_G₀W₀_from_PBE_in_eV": null}, "notes_on_the_results": {"notes": ["G₀W₀ from PBE: no result, since PBE leaves this crystal with no gap, or one under 0.1 eV, and so would screen it as a metal. It counts as no value, but on 216 k-points and with nothing extrapolated, the start's gap was 0.02 eV, and G₀W₀'s was 0.20."]}, "run_times": {"this_calculation": ["G₀W₀@PBE quasiparticle energies with their ground state (2 atoms, 6×6×6 k-mesh, 73 bands, 100 eV screening cutoff): 12 s on 4 vCPUs (Intel Xeon)."]}}